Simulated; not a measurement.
{"formula": "Ca4AsPO", "space_group": "I4mm", "property": "point defect", "of": {"defect": "As vacancy"}, "method": {"name": "DD-RSH-CAM supercell at one k-point, with the atoms held where r²SCAN left them after a search in PBEsol, and corrected for its size", "program": "VASP 6.6.1, with our DFT code for the band gap and the permittivities, and pydefect 0.10.1 for the correction", "known_error": "Seven anion vacancies' levels were 0.2 eV from measured ones on average."}, "notes": ["Charges from +3 to +1 were calculated, in a supercell of 49 atoms whose images lie 10.1 Å apart. There, at one mean-value k-point, away from Γ, VASP relaxed six defect structures with PBEsol, and then, with r²SCAN, the best at each charge that the defect held. A relaxation stops, often at its first step in the second functional, once it is predicted to gain under 4 meV more in the first or 8 meV in the second, and that gain is counted. One that runs out of steps may have up to 50 meV left. The size correction (after Kumagai and Oba) uses a static permittivity of 21 to 24 by axis.", "The remaining notes are on the crystal's structure and ground state.", "The gap in r²SCAN is typically 20 to 30% too narrow, by our tests."], "caution": "Some of these results are doubtful; see the notes after them.", "values": {"host_band_gap_eV": 2.34, "stable_charges": [3, 2, 1, 0], "further_charges_may_be_stable": true, "transition_levels": [{"charges": "+3/+2", "above_valence_band_eV": 0.31, "below_conduction_band_eV": 2.02}, {"charges": "+2/+1", "above_valence_band_eV": 1.06, "below_conduction_band_eV": 1.28}, {"charges": "+1/0", "above_valence_band_eV": 2.34, "below_conduction_band_eV": 0.0, "kind": "shallow donor"}]}, "structure": {"cell": {"a": 4.508, "c": 15.245}, "sites": [["Ca", "2a", 0, 0, 0], ["Ca", "2a", 0, 0, 0.3455], ["Ca", "4b", 0, 0.5, 0.1679], ["As", "2a", 0, 0, 0.8071], ["P", "2a", 0, 0, 0.5342], ["O", "2a", 0, 0, 0.164]], "relaxed_in": "r²SCAN", "starting_structure": "a calculated one from the Alexandria database"}, "ground_state": {"method": "r²SCAN", "program": "our DFT code", "energy_above_hull_meV_per_atom": 1, "magnetic_order": "none"}, "notes_on_the_results": {"notes": ["VASP then ran DD-RSH-CAM on three of the defect's structures and on the perfect cell, with the atoms held. Those are the states that were stable in r²SCAN or might become so, and the hybrid hasn't tested any other charge. The valence-band top is the perfect cell's highest level, moved by r²SCAN's step from its k-point to the true top, and the gap of 2.3 eV is DD-RSH-CAM's by our DFT code. DD-RSH-CAM's share of exact exchange falls from 100% at short range to 15% at long range, which is the inverse of the crystal's electronic permittivity, and is half way between at 0.4 Å.", "As the Fermi level rises through the gap, the defect's charge goes from +3 to +2, then +1, then 0. (+3/+2) lies 0.31 eV above the valence-band top and 2.02 eV below the conduction-band bottom. (+2/+1) lies 1.06 eV above the valence-band top and 1.28 eV below the conduction-band bottom. (+1/0) is shallow: no supercell had that charge, and a hydrogen-like model with a calculated band mass of 0.32 free-electron masses binds it by under 0.01 eV. No negative state was found to be stable in the gap.", "Counting from the valence-band top, the study from r²SCAN's energies, in HSE06's gap of 2.0 eV, has (+3/+2) at 0.18 eV; (+2/+1) at 0.96 eV; (+1/0) shallow, under 0.01 eV from the conduction-band bottom by a hydrogen-like model. That puts (+3/+2) 1.85 eV and (+2/+1) 1.07 eV below HSE06's conduction-band bottom.", "At a charge of +3, its 9 nearest Ca (at first 2.94 to 3.24 Å away) move about 0.25 Å outwards. At a charge of +2, with one unpaired electron, its 9 nearest Ca (at first 2.94 to 3.24 Å away) move by up to 0.2 Å outwards. At a charge of +1, its 9 nearest Ca (at first 2.94 to 3.24 Å away) move by up to 0.2 Å outwards and 0.1 Å inwards.", "No run was made at a charge of 0, so a deeper state there isn't ruled out. No run was made at a negative charge, since the search stops where PBEsol shows no level of the defect's own for more electrons, so such a state isn't ruled out. No search was made for a distortion that traps its electron on the host's atoms, and one so light is taken to stay free.", "A shallow level's depth isn't the hybrid's own, since the model takes its mass and permittivity from the study in r²SCAN. In our tests on nine oxides of Zn, Cd or main-group metals, DD-RSH-CAM's gap was always wider than the measured one, by 0.7 eV on average. So this gap may be too wide, and levels may lie nearer one edge or both than is given."]}, "run_times": {"this_property": ["Our DFT code, r²SCAN DFPT permittivity and Born charges with their ground state (7 atoms, 100 k-points, 600-point k-mesh for the density and further k-points of its own for the field's response): 80 s on 4 vCPUs (AMD EPYC).", "Our DFT code, RPA@r²SCAN dielectric matrix at one q-point with its ground state (7 atoms, 9 k-points, 646 empty bands, 150 eV screening cutoff): 8 s on 16 vCPUs (AMD EPYC).", "Our DFT code, DD-RSH-CAM single point (7 atoms, 75 k-points): 36 s on 16 vCPUs (Intel Xeon).", "Our DFT code, DD-RSH-CAM's screened stand-in single point with band energies (7 atoms, 75 k-points, bands at 1 k-point): 17 s on 16 vCPUs (AMD EPYC).", "Our DFT code, r²SCAN single point (7 atoms, 75 k-points): 5 s on 4 vCPUs (Intel Xeon).", "Our DFT code, HSE06 single point with band energies (7 atoms, 75 k-points, bands at 1 k-point): 16 s on 16 vCPUs (AMD EPYC).", "Our DFT code, r²SCAN single point with band energies (7 atoms, 147 k-points, bands at 4 k-points): 6 s on 4 vCPUs (Intel Xeon).", "Our DFT code, r²SCAN DFPT Γ-point phonons, permittivity and Born charges with their ground state (7 atoms, 100 k-points, 600-point k-mesh for the density and further k-points of its own for the field's response): 45 s on 16 vCPUs (Intel Xeon).", "pydefect, finite-size charge corrections, 12 runs: 2 to 3 s each on 4 vCPUs (AMD EPYC), summing to 28 s.", "Its runs, timed or not, include those on the perfect crystal, and the semilocal search for the defect's structures."]}}